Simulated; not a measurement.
{"formula": "C12H12CoN10O2", "space_group": "Aea2", "property": "electric field gradients and quadrupole couplings", "method": {"name": "r²SCAN+rVV10", "program": "dft", "known_error": "In our tests on 74 crystals, none a known magnet or with a U, 83 quadrupole couplings lay typically 10% from the measured ones, but small ones can be far off, and in four salts with nearly degenerate d orbitals Fe's Mössbauer splittings were mostly 1.6 to 3 times too large."}, "notes": ["The gradients are for atoms at rest. Vzz is the tensor's principal value of largest size. A coupling is the size of eQVzz/h, for the isotope's tabulated quadrupole moment Q (Stone, IAEA, INDC(NDS)-0833, 2021). A site's number counts its element's sites in the structure's order.", "The gradients are those of the magnetic state, whose order, uneven filling of the orbitals or slight distortion can give a site a gradient or an asymmetry that the structure's symmetry forbids. Where it makes a site's atoms differ, the largest is given. An NQR line leaves out the hyperfine field of that order, which would split it.", "Our tests had no ²H, and no ¹⁴N in a molecule. Where water or a CH₃, NH₃ or NH₄ group turns, a measured coupling is an average, and can be far smaller.", "The remaining notes are on the crystal's structure and ground state.", "Without a U, the gap in r²SCAN+rVV10 of a compound with moments on an open d shell can be several times too narrow.", "r²SCAN+rVV10 can choose the wrong magnetic order, or give one to a crystal that really has none."], "caution": "Some of these results are doubtful; see the notes after them.", "structure": {"cell": {"a": 12.401, "b": 15.98, "c": 7.363}, "sites": [["Co", "4a", 0, 0, 0.0064], ["C", "8b", 0.0278, 0.1857, 0.1044], ["C", "8b", 0.0693, 0.2661, 0.0997], ["C", "8b", 0.1449, 0.1404, 0.8836], ["C", "8b", 0.1559, 0.2827, 0.984], ["C", "8b", 0.1935, 0.2181, 0.8737], ["C", "8b", 0.2124, 0.3625, 0.9909], ["O", "4a", 0, 0, 0.2916], ["O", "4a", 0, 0, 0.7323], ["N", "8b", 0.064, 0.1235, 0.999], ["N", "8b", 0.1595, 0.4488, 0.5075], ["N", "8b", 0.1696, 0.4363, 0.0422], ["N", "8b", 0.1816, 0.3693, 0.4661], ["N", "8b", 0.2481, 0.4894, 0.5521], ["H", "8b", 0.0368, 0.33, 0.6969], ["H", "8b", 0.0567, 0.4733, 0.1576], ["H", "8b", 0.0392, 0.3134, 0.1918], ["H", "8b", 0.0585, 0.4807, 0.8693], ["H", "8b", 0.1721, 0.0897, 0.7976], ["H", "8b", 0.2608, 0.2279, 0.783]], "relaxed_in": "r²SCAN+rVV10", "starting_structure": "a measured one from the Crystallography Open Database"}, "values": {"sites": {"Co": {"Vzz_1e21_V_per_m2": -17.1, "asymmetry": 0.43, "Vzz_axis": "at 90° to its shortest bond (to O)", "isotope": "59Co", "quadrupole_coupling_size_MHz": 174, "highest_NQR_line_MHz": 36.5}, "C1": {"Vzz_1e21_V_per_m2": 3.18, "asymmetry": 0.74}, "C2": {"Vzz_1e21_V_per_m2": 2.75, "asymmetry": 0.14}, "C3": {"Vzz_1e21_V_per_m2": 3.35, "asymmetry": 0.81}, "C4": {"Vzz_1e21_V_per_m2": 3.15, "asymmetry": 0.47}, "C5": {"Vzz_1e21_V_per_m2": 2.82, "asymmetry": 0.15}, "C6": {"Vzz_1e21_V_per_m2": -1.46, "asymmetry": 0.79}, "O1": {"Vzz_1e21_V_per_m2": -15.7, "asymmetry": 0.63, "isotope": "17O", "quadrupole_coupling_size_MHz": 9.69, "highest_NQR_line_MHz": 2.72}, "O2": {"Vzz_1e21_V_per_m2": -13.3, "asymmetry": 0.65, "isotope": "17O", "quadrupole_coupling_size_MHz": 8.26, "highest_NQR_line_MHz": 2.32}, "N1": {"Vzz_1e21_V_per_m2": -6.89, "asymmetry": 0.16, "isotope": "14N", "quadrupole_coupling_size_MHz": 3.4, "highest_NQR_line_MHz": 2.69}, "N2": {"Vzz_1e21_V_per_m2": -6.92, "asymmetry": 0.82, "isotope": "14N", "quadrupole_coupling_size_MHz": 3.42, "highest_NQR_line_MHz": 3.27}, "N3": {"Vzz_1e21_V_per_m2": -7.02, "asymmetry": 0.61, "isotope": "14N", "quadrupole_coupling_size_MHz": 3.47, "highest_NQR_line_MHz": 3.13}, "N4": {"Vzz_1e21_V_per_m2": -9.09, "asymmetry": 0.32, "isotope": "14N", "quadrupole_coupling_size_MHz": 4.49, "highest_NQR_line_MHz": 3.73}, "N5": {"Vzz_1e21_V_per_m2": -9.19, "asymmetry": 0.46, "isotope": "14N", "quadrupole_coupling_size_MHz": 4.54, "highest_NQR_line_MHz": 3.92}, "H1": {"Vzz_1e21_V_per_m2": 2.88, "asymmetry": 0.08, "isotope": "2H", "quadrupole_coupling_size_MHz": 0.199, "highest_NQR_line_MHz": 0.153}, "H2": {"Vzz_1e21_V_per_m2": 2.98, "asymmetry": 0.15, "isotope": "2H", "quadrupole_coupling_size_MHz": 0.206, "highest_NQR_line_MHz": 0.162}, "H3": {"Vzz_1e21_V_per_m2": 2.86, "asymmetry": 0.08, "isotope": "2H", "quadrupole_coupling_size_MHz": 0.197, "highest_NQR_line_MHz": 0.152}, "H4": {"Vzz_1e21_V_per_m2": 3.74, "asymmetry": 0.15, "isotope": "2H", "quadrupole_coupling_size_MHz": 0.258, "highest_NQR_line_MHz": 0.203}, "H5": {"Vzz_1e21_V_per_m2": 2.75, "asymmetry": 0.08, "isotope": "2H", "quadrupole_coupling_size_MHz": 0.19, "highest_NQR_line_MHz": 0.146}, "H6": {"Vzz_1e21_V_per_m2": 2.89, "asymmetry": 0.06, "isotope": "2H", "quadrupole_coupling_size_MHz": 0.2, "highest_NQR_line_MHz": 0.153}}}, "ground_state": {"method": "r²SCAN+rVV10", "program": "dft", "energy_above_hull_meV_per_atom": 240, "magnetic_order": "ferromagnetic", "kind_of_order_is_decided_in_this_method": false}, "notes_on_the_results": {"notes": ["By Löwdin's projections, Co's d orbitals hold 7.25 electrons, and dxy + dx²−y² − (dxz + dyz)/2 − dz² is −0.65, with z along the axis of Vzz. These counts move charge from anions to cations, so they compare only between sites with like neighbours, and to about 0.03 electron. A positive imbalance makes Vzz more positive, but uneven p orbitals, which aren't counted, often outweigh it.", "Where the asymmetry is near 1, Vzz's sign and axis say little.", "The remaining notes are on the crystal's structure and ground state.", "The magnetic order is undecided, since the lowest states are too close to rank with confidence. The spins lie 7.2 Å or more apart and hardly couple, so they would be paramagnetic at all but the lowest temperatures.", "The gap depends on the order: in r²SCAN+rVV10 and on the same k-points, another state, with opposed spins and no net moment, has a gap that is 0.05 eV wider."]}, "run_times": {"this_property": ["r²SCAN+rVV10 single point with electric field gradients (74 atoms, 108 k-points, spin-polarised): 4.1 min on 16 vCPUs (AMD EPYC).", "r²SCAN+rVV10 single point (74 atoms, 108 k-points, spin-polarised): 4.2 min on 16 vCPUs (AMD EPYC).", "Together these used 2.2 vCPU-hours."]}}